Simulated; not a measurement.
{"formula": "Zr5Al", "space_group": "Cm", "property": "plasma frequency and Fermi velocity", "method": {"name": "r²SCAN", "program": "The DFT code and BoltzTraP2 26.3.1", "known_error": "In our tests on 28 metals, its plasma frequencies missed the measured ones by 13% in the median and were mostly too high, most of all in the magnets Fe and FeSn, at 1.7 and 2.6 times the measured."}, "notes": ["BoltzTraP2 interpolated the bands from 1171 irreducible k-points. The sums over the Fermi surface are at 300 K, without spin–orbit coupling. The plasma frequency is Drude's, unscreened. All electrons are taken to have one mean free path λ, which isn't calculated. Correlations that make electrons heavier are left out."], "caution": "The crystal's structure or ground state is in some doubt; see the notes after the results.", "structure": {"cell": {"a": 11.483, "b": 3.185, "c": 7.523, "beta": 105.07}, "sites": [["Zr", "2a", 0, 0, 0], ["Zr", "2a", 0.0379, 0, 0.6227], ["Zr", "2a", 0.3138, 0, 0.6792], ["Zr", "2a", 0.3692, 0, 0.2644], ["Zr", "2a", 0.6491, 0, 0.3357], ["Al", "2a", 0.7163, 0, 0.9541]], "relaxed_in": "r²SCAN", "starting_structure": "a calculated one from the Alexandria database"}, "values": {"plasma_frequency_eV": 2.54, "rms_fermi_velocity_1e5_m_per_s": 2.58, "resistivity_times_mean_free_path_1e-16_ohm_m2": 21.4, "lowest_plasma_frequency_eV": 1.72, "highest_plasma_frequency_eV": 3.47, "resistivity_times_mean_free_path_along_best_axis_1e-16_ohm_m2": 12.2, "resistivity_times_mean_free_path_along_worst_axis_1e-16_ohm_m2": 40.8}, "ground_state": {"method": "r²SCAN", "program": "dft", "energy_above_hull_meV_per_atom": 86, "magnetic_order": "none"}, "notes_on_the_results": {"notes": ["The plasma frequency is 3.47 eV along b, 2.09 at 12° from [101] and 1.72 at 13° from [10−1], with a root mean square of 2.54. On their own k-mesh, these sums have 0.82 states per eV and atom at the Fermi level.", "The resistivity times λ is 12.2 × 10⁻¹⁶ Ω m² along b, 29.5 at 6° from [101] and 40.8 at 18° from [10−1], with a harmonic mean of 21.4.", "The remaining notes are on the crystal's structure and ground state.", "Another structure of this formula, one from Alexandria in space group Cmmm, lies 50 meV per atom below the crystal."]}, "run_times": {"this_property": ["r²SCAN single point with band energies, 5 runs (6 atoms, 400 k-points): from 15 s (bands at 157 k-points) to 20 s (bands at 1,171 k-points) on 16 vCPUs (Intel Xeon), summing to 87 s.", "BoltzTraP2, band interpolation and Boltzmann transport, 3 runs (6 atoms): from 4 s (5 bands, 157 irreducible k-points) to 8 s (6 bands, 1,171 irreducible k-points) on 4 vCPUs (Intel Xeon), summing to 16 s.", "Together these used 24 vCPU-minutes."]}}